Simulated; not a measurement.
{"fragment": "HCOOH", "formula": "CH2O2", "covered_by": "I*, 6 in the cell, or 5.4 a nm²", "face": "Mo(321)", "about": "Part of a network of reactions for the thermal atomic layer deposition of Mo on itself. The slab was cut from the crystal at rev-vdW-DF2's lattice (a = 3.149 Å), and is 8.2 Å thick, with its lowest 45% of atoms held. It has narrow (110) terraces, between close-packed steps. In rev-vdW-DF2's tests of this slab with Cl, CO and an adatom, a finer k-mesh than the energies' moved an energy of adsorption by up to 0.02 eV (0.9%), a wider cell (where the site was the same) by 0.010 eV (0.5%), and more held layers by 0.007 eV (0.4%), where the percentages are of those energies' mean size.", "method": "Plane-wave PAW DFT in our DFT code. rev-vdW-DF2 made the structures and vibrations, from starts that learned potentials proposed, and r²SCAN+rVV10, optB88-vdW and RPBE are single points on those structures. optB88-vdW is close kin to rev-vdW-DF2, so their agreement shows little. RPBE has no dispersion, so it binds large fragments too weakly, to the slab and to each other. A star marks what is adsorbed. Energies are electronic, with no zero-point energy unless they say so. PET-MAD ran with D3 dispersion. The slab is Mo66, with its lowest 30 atoms held, in a cell of 1.11 nm² by 25 Å, with a dipole correction. Its k-mesh is 2×2 shifted for structures and 3×3 for energies, which are extrapolated from a Gaussian smearing of 0.2 eV. Each energy had a search for lower electronic states. rev-vdW-DF2's also tested for a magnet, and the other methods have spin only where it found one. In a bond or a structure the slab's atoms are marked (s) and the layer's (l), and z is from the slab's highest atom under the layer alone. Atoms count as bonded within 1.22 times the sum of their covalent radii plus 0.1 Å, and hollows of different stacking aren't told apart. Wavenumbers are with the slab held still, so by the reduced mass the stretch of a bond to one of its atoms is too low, by up to about half where that atom is much the lighter. The layer is held still too, so the stretch of a heavy atom's bond to one of its light atoms can be several times too low. The layer's copies are spectators, and whatever the equation names is added to them. Every structure has that same count, which stay whole on the slab but are arranged anew, and its energy is taken against the layer alone, as its own search arranged it, which needn't be the lowest way. What is added can squeeze the spectators into the rest of a small cell, which can cost more than on a wide face at this coverage. Only a metal atom that is added, bare or in a complex, may bond to spectators, and not if one of its ligands is their like. Any other bond to one counts as another species, and so as another step. Whether such a layer would form, or last at a process's temperature, isn't tested here.", "the_layer_alone_in_rev-vdW-DF2": {"copies_by_their_bonds": {"I to 3 Mo": 3, "I to 2 Mo": 3}}, "known_errors": ["Against 9 binding energies of H, O and small molecules on Ru, Rh and Ir, derived from measurements, the mean absolute error was 0.33 eV (29% of the mean size) in rev-vdW-DF2, 0.49 (43%) in r²SCAN+rVV10, 0.33 (29%) in optB88-vdW and 0.29 (25%) in RPBE. In rev-vdW-DF2, all of them were too strong. RPBE's error is mostly that of NH₃ and two alkanes, which it binds too weakly or not at all. In rev-vdW-DF2, 7 differences between them of over 0.2 eV (0.61 on average) were 25% off, and 100% had the right sign. So rev-vdW-DF2 missed our pass mark (0.2 eV and 25%, with differences under 50% off and 85% right in sign). Trends between faces are barely tested. No measured case had a halogen, a precursor or a large ligand, or was on Mo or a compound.", "That check is of clean faces. Among spectators only two values were checked, water's binding among O on Ru and CO's barrier to burning among O on Rh (with 0.44 of a layer, against the measured 0.5), and the mean absolute error was 0.18 eV (20% of the mean size) in rev-vdW-DF2, 0.33 (37%) in r²SCAN+rVV10, 0.18 (21%) in optB88-vdW and 0.27 (30%) in RPBE. These are too few for a pass.", "A lower arrangement may exist. A fragment that is no step's reactant has seldom had such a start.", "Of 161 random states and tops on covered faces, a search twice as long from another seed found one lower by over 0.1 eV for 29 (18%), by 1.12 eV at most, and only a higher one for 25. It found one for 1 of the 2 that had none.", "In 14 random cases with no spin in the narrower cells, VASP's r²SCAN+rVV10 gave the saddles' heights over their two ends within 0.008 eV of this program's on average (1.0% of their mean size), and 0.04 eV at worst."], "search": "The learned potential PET-MAD relaxed 68 starts, and then 32 changes to the lowest. Some were set aside, as it broke up (3 starts). Another learned potential relaxed the lowest again. DFT relaxed 6 of the proposed structures. The given state is from one that was taken from the path of a step.", "reaction": "HCOOH(g) → HCOOH*", "its_energy_eV": {"covered": {"rev-vdW-DF2": -0.52, "r²SCAN+rVV10": -0.81, "optB88-vdW": -0.5, "RPBE": 0.76, "range": "1.57 eV, 242% of their mean size (0.31 eV without RPBE)", "signs": "differ, but only by RPBE's"}, "clean": {"rev-vdW-DF2": -1.76, "r²SCAN+rVV10": -2.05, "optB88-vdW": -1.76, "RPBE": -1.07}}, "rise_from_the_clean_face_eV": {"rev-vdW-DF2": 1.24, "r²SCAN+rVV10": 1.24, "optB88-vdW": 1.26, "RPBE": 1.83, "range": "0.59 eV, 42% of their mean size (0.02 eV without RPBE)", "signs": "agree"}, "in_rev-vdW-DF2": {"bonded": "O to 3 Mo; C to 3 Mo; O to 1 Mo", "bonded_on_the_clean_face": "O to 1 Mo (×2); C to 2 Mo", "bonds_to_the_slab_Å": {"O1–Mo(s)": [2.17, 2.19, 2.25], "C2–Mo(s)": [2.43, 2.49, 2.6], "O4–Mo(s)": [2.24]}, "own_bonds_Å": {"O1–C2": 1.42, "C2–H3": 1.11, "C2–O4": 1.43, "O4–H5": 0.99}, "bader_charge_e": -1.01, "bader_charges_e": {"O1": -1.12, "C2": 0.57, "H3": 0.08, "O4": -1.1, "H5": 0.57}, "work_function_eV": {"the_layer_alone": 4.39, "with_it": 4.41}, "wavenumbers_cm-1": "174 231 258 289 311 326 470 581 749 918 1096 1192 1226 2873 3244", "to_the_nearest_spectators_Å": ["H5–I(l) 2.61", "H3–I(l) 2.75", "O4–I(l) 3.34"], "structure_Å": "O1 0.00 0.00 0.57; C2 0.96 1.04 0.71; H3 0.58 1.78 1.45; O4 2.19 0.51 1.20; H5 2.07 -0.43 1.49; Mo(s) 0.12 0.48 -1.57; Mo(s) -2.05 -0.25 -0.08; Mo(s) 0.24 -2.14 -0.08; Mo(s) 1.14 2.89 -0.85; Mo(s) 3.07 0.99 -0.80; I(l) 1.05 -2.61 2.51; I(l) -1.81 3.13 1.27; I(l) 4.62 2.42 2.47"}, "run_times": ["a search for a fragment's layers with the learned potential PET-MAD (78 atoms): 1,413 s on 16 vCPUs (AMD EPYC).", "anneals by molecular dynamics, and relaxations with a learned potential, and not DFT (72 atoms): 88 s on one shared H100.", "relaxations with a learned potential, and not DFT, 2 runs (72 to 77 atoms): 1 to 2 s each on one shared H100.", "rev-vdW-DF2 relaxation of a slab in our DFT code, 11 runs (72 to 77 atoms): 36 to 380 s each on 16 vCPUs (AMD EPYC, Intel Xeon).", "rev-vdW-DF2 single point on a slab in our DFT code, with a search for lower electronic states, 4 runs (72 to 77 atoms): 29 to 505 s each on 16 vCPUs (AMD EPYC).", "a search for a fragment's poses with the learned potential PET-MAD (71 atoms): 361 s on 16 vCPUs (Intel Xeon).", "a search for a fragment's poses among spectators with the learned potential PET-MAD (77 atoms): 378 s on 16 vCPUs (AMD EPYC).", "r²SCAN+rVV10 single point on a slab in our DFT code, with a search for lower electronic states, 2 runs (72 to 77 atoms): 238 to 275 s each on 16 vCPUs (AMD EPYC).", "optB88-vdW single point on a slab in our DFT code, with a search for lower electronic states, 2 runs (72 to 77 atoms): 55 to 90 s each on 16 vCPUs (AMD EPYC).", "RPBE single point on a slab in our DFT code, with a search for lower electronic states, 2 runs (72 to 77 atoms): 45 to 70 s each on 16 vCPUs (AMD EPYC).", "rev-vdW-DF2 force constants of an adsorbate by finite differences in our DFT code (77 atoms): 440 s on 16 vCPUs (AMD EPYC)."]}